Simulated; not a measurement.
{"material": "amorphous SiO₂/largely crystalline HfO₂ with an oxide layer of 75% Tb and 25% Sc", "family": "dipole layers between amorphous silica and largely crystalline hafnia", "design": {"dopant": "Sc", "codopant": "Tb", "share": 75}, "added_cations_1e14_per_cm2": {"Sc": 1.81, "Tb": 5.44}, "method": "Learned potentials made this structure. NEP89 quenched the two films, and PET-MAD relaxed them, and then, with every mass set to 25 u, melted the middle of the stack at 5000 K, held it at 3200 K for 4.5 ps, cooled it to 1400 K in 9 ps and then to 100 K, and relaxed it. r²SCAN in our DFT code at 500 eV (PAW, Γ point, dipole correction) then relaxed it for up to 12 steps, towards 0.12 eV/Å. Atoms tagged 0 stayed where the potentials put them, and those tagged 2 moved as one body. The undoped stacks' and crystalline oxides' values were calculated beforehand in our DFT code, with the same PAW files. A threshold shift is the vacuum step of a blank, which is the same stack with a layer of HfO₂, less this stack's. The learned potential is poor for open 4f shells, so it melted Y in place of Tb, and only the DFT relaxation tells the two apart. There Tb is trivalent, with its 4f electrons held in the core, so their levels are left out of the gap.", "check_against_measurements": "This method missed its check: for six elements, differences between mean shifts were 0.32 V off, where 0.25 was allowed and predicting no change gives 0.44. That supports a large change's direction, and not its size. The other quantities are unchecked. Measured with Sc alone, in other stacks: −0.05 V for a whole film of its oxide, with fixed charge taken out (Adachi et al., ECS Transactions 11(4), 157, 2007). No measured shift was compared for Tb.", "limits": "There is no silicon channel, gate metal or fixed charge, and the layer was put at the interface by hand. The potentials have no explicit long-range electrostatics. PET-MAD's energies favour large dipoles more than r²SCAN's do, so it probably exaggerates differences between layers. The slab's free faces can set its gap. The melt's height is fixed by an assumed volume for each oxide, which the added thickness mostly repeats.", "note": "This is one small glass. Its step scatters from glass to glass by 0.6 to 1.2 V, depending on the layer, so only the mean of many is a prediction. A state's shares are as our DFT code divides it among the atoms, and another division would give other shares.", "caution": "Some of these results are doubtful; see the notes after them.", "zero_of_the_shifts": "The blank only adds HfO₂ to HfO₂, which should shift nothing, yet its vacuum step lies 0.26 ± 0.05 V from that of the stack with no layer, for an unknown cause. So the zero of these shifts is unsure by about that much, and those from the blank were mostly more negative than the measured ones. This layer's mean shift is negative from the blank and positive from the stack with no layer, so the calculation doesn't show which way it moves a threshold.", "threshold_shift_of_all_cells_V": {"mean": -0.254, "standard_error": 0.078, "cells": 127, "mean_from_the_stack_with_no_layer": 0.014}, "r2SCAN": {"vacuum_step_hafnia_less_silica_eV": -0.637, "slab_gap_eV": 3.836, "highest_filled_state_shares": {"O": 0.95, "Si": 0.0, "Hf": 0.04, "Tb": 0.01, "Sc": 0.0}, "lowest_empty_state_shares": {"O": 0.52, "Si": 0.05, "Hf": 0.13, "Tb": 0.26, "Sc": 0.05}, "threshold_shift_V": -1.291, "largest_force_left_eV_per_angstrom": 0.067, "dopants": {"Sc": {"effective_coordination_number": 4.43, "oxygen_bond_angstrom": 2.062, "share_of_its_oxygens_on_Si": 0.3, "share_of_its_oxygens_on_Hf": 0.5}, "Tb": {"effective_coordination_number": 5.46, "oxygen_bond_angstrom": 2.289, "share_of_its_oxygens_on_Si": 0.43, "share_of_its_oxygens_on_Hf": 0.68}}, "Si_O_Si_bridges": 41, "oxygens_on_one_Si": 14, "O_O_bonds": 0}, "structure_from_the_learned_potentials": {"cell_angstrom": [10.5, 10.5, 29.0], "elements": "O O O O Si O O Si Si Si O O Si O O O O Si Si O O O O O Si Si O Si O O O O O Si Si Si O Si Si Si Si O O O O O O Si O O O O O O O O O O Si Si Si O O Si O O Si O O O Si O O O O O Hf O O Hf O O O O Hf O O O O O O O Hf O Hf O Hf O O Hf O O Hf Hf Hf Hf O Hf Hf O O Hf O O Hf O O O O O O Hf Hf O Hf O O O O O Hf Hf Hf O O Hf O Hf O O Hf O O O O O O Tb Tb Sc Tb O O O Tb O O O Sc Tb O O O Tb", "tags": "10110100000110001001000101100101011111111000110110010101111011101001000121111222212212211111221112221112111221121212212121112112121222221221122211111111111111111111", "positions_angstrom": [[2.131, 6.367, 10.658], [8.428, 9.501, 7.346], [1.197, 2.594, 9.559], [2.325, 6.563, 13.359], [6.46, 1.243, 5.869], [10.066, 6.055, 12.962], [7.334, 5.438, 5.586], [0.918, 10.482, 6.384], [5.293, 10.36, 8.114], [8.407, 6.592, 6.045], [3.147, 2.494, 5.952], [8.558, 4.145, 11.966], [7.474, 8.252, 11.124], [2.041, 4.934, 5.923], [6.105, 4.55, 7.836], [6.341, 0.931, 7.462], [5.194, 0.177, 9.68], [0.314, 2.493, 8.196], [7.405, 8.448, 8.041], [1.768, 10.043, 10.277], [0.814, 1.424, 7.106], [8.409, 8.034, 5.214], [5.873, 8.886, 7.653], [4.918, 5.405, 9.874], [0.693, 5.272, 6.79], [1.982, 10.484, 11.874], [5.344, 1.444, 12.01], [3.574, 0.929, 5.998], [9.287, 2.164, 8.589], [5.279, 2.803, 9.72], [3.861, 0.274, 7.473], [2.985, 9.38, 17.974], [2.281, 0.068, 5.486], [0.62, 9.484, 9.224], [2.964, 5.942, 12.023], [9.956, 4.97, 11.788], [5.979, 4.536, 12.146], [0.861, 6.467, 9.616], [9.018, 1.216, 9.884], [7.382, 4.356, 13.049], [7.142, 6.109, 17.267], [7.872, 6.982, 7.537], [10.147, 10.115, 5.435], [5.003, 0.852, 5.2], [8.763, 8.682, 11.961], [0.324, 7.98, 9.704], [0.218, 3.897, 7.455], [5.833, 1.455, 10.461], [2.012, 1.64, 11.888], [9.927, 5.966, 6.019], [1.153, 6.205, 8.018], [7.005, 6.68, 11.16], [7.592, 0.254, 5.209], [0.914, 4.786, 16.288], [3.555, 4.084, 7.963], [7.47, 1.259, 10.339], [4.496, 6.674, 12.074], [9.873, 1.699, 11.215], [0.834, 2.474, 11.146], [6.264, 4.364, 6.204], [5.626, 5.869, 11.227], [9.767, 10.334, 9.506], [10.162, 5.564, 10.273], [4.898, 4.13, 8.877], [0.63, 3.856, 11.925], [6.743, 2.852, 5.755], [3.355, 4.049, 6.338], [3.274, 4.374, 12.045], [0.94, 9.397, 7.588], [4.732, 4.597, 5.649], [8.635, 9.6, 5.737], [7.685, 8.572, 9.582], [4.493, 9.537, 21.985], [5.921, 8.525, 14.253], [5.38, 9.046, 19.209], [2.973, 4.215, 20.129], [10.12, 3.956, 17.477], [7.262, 0.791, 23.745], [1.964, 9.535, 21.779], [0.722, 2.537, 23.367], [7.261, 7.793, 23.756], [7.44, 7.251, 16.11], [7.261, 4.286, 23.751], [4.818, 4.291, 23.793], [5.378, 9.948, 13.033], [4.818, 7.785, 23.796], [4.497, 2.539, 21.98], [8.572, 4.368, 20.196], [7.088, 0.202, 13.962], [6.861, 3.128, 13.965], [5.763, 3.83, 19.15], [0.485, 4.904, 19.106], [5.966, 2.538, 23.374], [9.74, 9.537, 21.988], [2.049, 2.484, 19.52], [0.365, 10.134, 18.641], [7.196, 2.757, 19.683], [4.819, 0.79, 23.796], [7.212, 6.046, 21.796], [5.965, 9.537, 23.377], [5.973, 6.598, 18.218], [8.707, 5.8, 17.798], [7.305, 9.433, 15.784], [0.716, 6.038, 23.37], [9.34, 0.701, 18.117], [7.144, 9.582, 19.669], [8.083, 9.576, 17.859], [3.378, 7.788, 22.265], [5.961, 6.038, 23.377], [0.401, 2.281, 18.293], [6.209, 0.986, 19.4], [8.625, 7.789, 22.278], [8.392, 7.852, 20.155], [7.211, 9.539, 21.792], [2.165, 6.02, 19.6], [4.495, 6.04, 21.977], [10.074, 4.291, 23.798], [4.054, 4.647, 14.958], [2.015, 7.791, 23.743], [8.319, 2.687, 17.93], [9.741, 6.041, 21.984], [9.427, 6.209, 19.715], [4.385, 7.909, 17.812], [8.612, 0.786, 20.033], [3.381, 4.289, 22.262], [5.611, 2.195, 16.567], [4.007, 7.32, 15.899], [1.968, 2.54, 21.779], [3.212, 7.717, 20.065], [2.015, 4.285, 23.736], [1.831, 9.311, 19.594], [3.383, 0.788, 22.262], [8.629, 4.29, 22.277], [10.074, 0.789, 23.796], [9.744, 2.541, 21.984], [0.72, 9.535, 23.369], [3.252, 2.457, 18.005], [8.632, 0.789, 22.274], [2.014, 0.786, 23.733], [3.134, 6.029, 17.849], [7.436, 2.62, 15.939], [1.965, 6.044, 21.783], [10.072, 7.786, 23.8], [7.217, 2.544, 21.79], [0.627, 7.432, 19.623], [6.192, 9.13, 11.537], [9.108, 8.886, 14.605], [5.543, 6.46, 14.68], [0.606, 7.942, 13.383], [2.36, 6.088, 15.622], [4.457, 3.239, 13.319], [8.443, 0.851, 16.107], [5.529, 9.553, 16.696], [0.663, 10.053, 12.741], [4.58, 0.608, 18.036], [3.33, 9.953, 12.594], [7.537, 5.706, 13.872], [9.022, 3.937, 15.719], [8.953, 10.192, 13.248], [4.595, 4.12, 17.421], [2.871, 0.708, 20.052], [0.738, 7.249, 15.348], [6.561, 4.834, 16.428], [9.361, 6.087, 15.188]]}, "structure_after_r2SCAN": {"cell_angstrom": [10.5, 10.5, 29.0], "elements": "O O O O Si O O Si Si Si O O Si O O O O Si Si O O O O O Si Si O Si O O O O O Si Si Si O Si Si Si Si O O O O O O Si O O O O O O O O O O Si Si Si O O Si O O Si O O O Si O O O O O Hf O O Hf O O O O Hf O O O O O O O Hf O Hf O Hf O O Hf O O Hf Hf Hf Hf O Hf Hf O O Hf O O Hf O O O O O O Hf Hf O Hf O O O O O Hf Hf Hf O O Hf O Hf O O Hf O O O O O O Tb Tb Sc Tb O O O Tb O O O Sc Tb O O O Tb", "tags": "10110100000110001001000101100101011111111000110110010101111011101001000121111222212212211111221112221112111221121212212121112112121222221221122211111111111111111111", "positions_angstrom": [[2.044, 6.347, 10.605], [8.428, 9.501, 7.346], [1.192, 2.591, 9.563], [2.132, 6.408, 13.27], [6.46, 1.243, 5.869], [9.844, 6.013, 12.865], [7.334, 5.438, 5.586], [0.918, 10.482, 6.384], [5.293, 10.36, 8.114], [8.407, 6.592, 6.045], [3.147, 2.494, 5.952], [8.412, 4.061, 11.837], [7.373, 8.221, 11.114], [2.041, 4.934, 5.923], [6.105, 4.55, 7.836], [6.341, 0.931, 7.462], [5.162, 0.168, 9.662], [0.314, 2.493, 8.196], [7.405, 8.448, 8.041], [1.66, 10.041, 10.305], [0.814, 1.424, 7.106], [8.409, 8.034, 5.214], [5.873, 8.886, 7.653], [4.856, 5.438, 9.818], [0.693, 5.272, 6.79], [1.821, 10.473, 11.907], [5.247, 1.344, 11.951], [3.574, 0.929, 5.998], [9.287, 2.164, 8.589], [5.274, 2.803, 9.716], [3.861, 0.274, 7.473], [2.638, 9.154, 17.751], [2.281, 0.068, 5.486], [0.554, 9.47, 9.218], [2.831, 5.836, 11.95], [9.797, 4.922, 11.702], [5.816, 4.467, 12.068], [0.775, 6.449, 9.589], [8.984, 1.207, 9.87], [7.229, 4.227, 12.932], [6.802, 5.869, 17.09], [7.872, 6.982, 7.537], [10.147, 10.115, 5.435], [5.003, 0.852, 5.2], [8.626, 8.7, 11.976], [0.242, 7.963, 9.684], [0.218, 3.897, 7.455], [5.803, 1.436, 10.441], [1.927, 1.632, 11.938], [9.927, 5.966, 6.019], [1.153, 6.205, 8.018], [6.911, 6.643, 11.166], [7.592, 0.254, 5.209], [0.524, 4.7, 16.114], [3.555, 4.084, 7.963], [7.434, 1.246, 10.321], [4.357, 6.585, 12.066], [9.844, 1.684, 11.185], [0.783, 2.478, 11.142], [6.264, 4.364, 6.204], [5.525, 5.842, 11.205], [9.702, 10.317, 9.474], [10.062, 5.526, 10.196], [4.898, 4.13, 8.877], [0.512, 3.858, 11.906], [6.743, 2.852, 5.755], [3.355, 4.049, 6.338], [3.152, 4.276, 11.881], [0.94, 9.397, 7.588], [4.732, 4.597, 5.649], [8.635, 9.6, 5.737], [7.676, 8.528, 9.582], [4.084, 9.322, 21.759], [5.729, 8.345, 14.094], [5.03, 8.834, 19.016], [2.615, 3.999, 19.898], [9.762, 3.75, 17.271], [6.853, 0.576, 23.519], [1.555, 9.321, 21.553], [0.313, 2.323, 23.142], [6.852, 7.579, 23.531], [7.111, 7.048, 15.982], [6.852, 4.072, 23.525], [4.409, 4.077, 23.568], [5.206, 9.822, 12.943], [4.409, 7.571, 23.57], [4.088, 2.325, 21.754], [8.198, 4.149, 19.971], [6.859, 0.071, 13.905], [6.681, 2.958, 13.77], [5.403, 3.574, 18.928], [0.128, 4.669, 18.924], [5.558, 2.323, 23.148], [9.331, 9.322, 21.762], [1.69, 2.278, 19.283], [0.019, 9.915, 18.415], [6.845, 2.534, 19.467], [4.411, 0.575, 23.57], [6.804, 5.832, 21.57], [5.556, 9.322, 23.151], [5.611, 6.327, 18.028], [8.37, 5.568, 17.606], [7.01, 9.211, 15.666], [0.308, 5.823, 23.144], [9.013, 0.502, 17.913], [6.794, 9.372, 19.459], [7.755, 9.373, 17.668], [2.97, 7.573, 22.039], [5.552, 5.824, 23.151], [0.057, 2.062, 18.045], [5.868, 0.764, 19.149], [8.217, 7.575, 22.052], [8.011, 7.622, 19.926], [6.802, 9.324, 21.566], [1.796, 5.794, 19.38], [4.087, 5.825, 21.751], [9.665, 4.077, 23.572], [3.754, 4.474, 14.817], [1.606, 7.576, 23.517], [7.967, 2.48, 17.717], [9.333, 5.827, 21.758], [9.077, 5.995, 19.523], [4.044, 7.682, 17.656], [8.259, 0.575, 19.822], [2.973, 4.074, 22.036], [5.252, 1.992, 16.237], [3.751, 7.127, 15.731], [1.559, 2.326, 21.553], [2.846, 7.494, 19.835], [1.606, 4.07, 23.51], [1.477, 9.094, 19.364], [2.975, 0.573, 22.036], [8.221, 4.075, 22.051], [9.666, 0.575, 23.571], [9.335, 2.327, 21.758], [0.311, 9.321, 23.143], [2.87, 2.257, 17.757], [8.223, 0.574, 22.048], [1.606, 0.571, 23.507], [2.773, 5.82, 17.631], [7.135, 2.41, 15.731], [1.557, 5.83, 21.557], [9.664, 7.571, 23.575], [6.808, 2.329, 21.564], [0.266, 7.22, 19.394], [6.029, 9.042, 11.431], [8.874, 8.692, 14.587], [5.284, 6.27, 14.5], [0.439, 7.87, 13.275], [2.088, 5.918, 15.465], [4.232, 3.055, 13.205], [8.231, 0.66, 15.909], [5.21, 9.349, 16.51], [0.496, 10.058, 12.766], [4.223, 0.398, 17.792], [3.157, 9.905, 12.611], [7.366, 5.55, 13.792], [8.728, 3.718, 15.511], [8.794, 10.14, 13.368], [4.237, 3.922, 17.19], [2.495, 0.502, 19.819], [0.548, 7.171, 15.233], [6.263, 4.594, 16.233], [9.146, 5.999, 15.121]]}, "notes_on_the_results": {"known_limit": "Where our DFT code holds a lanthanide's 4f shell in the core, it uses pslibrary's PAW files with an added f projector. That projector was set by agreement with VASP, so a repeat in VASP isn't wholly independent. "}, "run_times": ["melt and quench of 2 cells with the learned potential PET-MAD, 64 runs (164 atoms): 1,965 to 4,419 s each on 4 vCPUs (AMD EPYC, Intel Xeon).", "r²SCAN relaxation in our DFT code, 128 runs (164 atoms): 109 to 863 s each on 16 vCPUs (AMD EPYC, Intel Xeon).", "HSE06 single point in our DFT code, 4 runs (164 atoms): 542 to 845 s each on 16 vCPUs (AMD EPYC, Intel Xeon)."]}